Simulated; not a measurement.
{"formula": "C8H22Al2F2N2O8P2", "space_group": "P-1", "property": "lattice thermal conductivity", "of": {"temperature_K": 300}, "method": {"name": "the phonons' Boltzmann equation with three-phonon, four-phonon and isotope scattering, and wave-like tunnelling between branches, on forces from r²SCAN+rVV10", "program": "The DFT code, phono3py 4.13 and FourPhonon 1.3, with our own scripts for the force constants", "known_error": "In our tests near 300 K, some in PBEsol, crystals that were too anharmonic for this method or had imaginary modes came out at 0.3 to 4 times the measured value."}, "notes": ["An element's sites are numbered in the order in which the structure lists them.", "Wavevectors q are in the reciprocal axes of the conventional cell.", "The remaining notes are on the crystal's structure and ground state.", "The gap in r²SCAN+rVV10 is typically 20 to 30% too narrow, by our tests."], "caution": "Some of these results are doubtful; see the notes after them.", "values": {"conductivity_W_per_m_K": null}, "structure": {"cell": {"a": 4.975, "b": 9.104, "c": 10.513, "alpha": 64.81, "beta": 85.12, "gamma": 77.54}, "sites": [["N", "2i", 0.0476, 0.3635, 0.1926], ["H", "2i", 0.1058, 0.7023, 0.7986], ["H", "2i", -0.0358, 0.1468, 0.4624], ["H", "2i", 0.138, 0.5941, 0.0589], ["H", "2i", 0.1743, 0.2183, 0.5413], ["H", "2i", 0.1958, 0.5169, 0.5449], ["H", "2i", 0.2181, 0.413, 0.929], ["H", "2i", 0.2311, 0.4499, 0.3107], ["H", "2i", 0.2403, 0.2967, 0.1816], ["H", "2i", 0.2342, 0.3872, 0.7258], ["H", "2i", 0.3195, 0.1374, 0.4186], ["H", "2i", 0.3756, 0.5698, 0.6505], ["Al", "2i", 0.2938, 0.8835, 0.1769], ["C", "2i", 0.0114, 0.48, 0.9363], ["C", "2i", 0.0644, 0.3831, 0.3269], ["C", "2i", 0.1362, 0.2105, 0.4441], ["C", "2i", 0.2013, 0.5156, 0.6486], ["P", "2i", 0.2981, 0.8983, 0.8746], ["O", "2i", 0.0186, 0.0513, 0.1413], ["O", "2i", 0.3701, 0.8353, 0.032], ["O", "2i", 0.4031, 0.7628, 0.8262], ["O", "2i", 0.4202, 0.0545, 0.7903], ["F", "2i", 0.23, 0.715, 0.3131]], "relaxed_in": "r²SCAN+rVV10", "starting_structure": "a measured one from the Crystallography Open Database"}, "ground_state": {"method": "r²SCAN+rVV10", "program": "dft", "energy_above_hull_meV_per_atom": 66, "magnetic_order": "none"}, "notes_on_the_results": {"notes": ["The conductivity isn't settled, since at 300 K the calculated widths of its phonons are on average 61.5% of their frequencies, counting none as over 100%, and we trust this perturbation theory only up to 8%. Without four-phonon scattering, whose calculated rates are unsure once they are so high, the mean width would be 9.0%. The fitted force constants give no imaginary phonon.", "Much of the heat would pass by tunnelling between modes, which this method overestimates in a crystal of weakly bound layers, chains or molecules. The solution itself came to 4.02 W/(m K), as a mean over directions. That and the figures below may be far off, and count as no values. In our tests, crystals that were too anharmonic mostly came out at 0.4 to 0.9 times their measured conductivities, but CuI at 4 times. The force constants were fitted to the forces in 142 randomly displaced supercells, with Born charges found by perturbation theory with r²SCAN.", "By direction, the solution came to 5.29 W/(m K) along a, 4.28 along b and 3.19 along c, and its principal values are 2.93, 3.21 and 5.91. The lowest lies 31° from the normal to a and b. The lowest isn't settled, since much of it is tunnelling between modes, which this method overestimates across weakly bound layers or chains. The middle principal value, 3.21, may be too high, since 99% of it is tunnelling between modes, which this method overestimates across weakly bound chains or molecules.", "The heat capacity is 1.78 MJ/(m³ K). In displacements as large as classical thermal motion's, the cubic forces are 13% of the harmonic ones. The strongest bonds set that figure, which says little of a loosely held atom. Over all the modes, most of which carry little heat, the phonons' widths are on average 61.5% of their frequencies, and would be 9.0% without four-phonon scattering. Four-phonon collisions make 51% of the scattering of those that carry the heat.", "Half of the heat is carried by phonons below 440 cm⁻¹, and nine tenths below 710, in a spectrum that reaches 3148 and whose widest gap runs from 1622 to 2984. Half is carried by free paths of over 0.60 nm, in modes that hold 2.0% of the heat capacity. Half is carried by phonons that are faster than 1.7 km/s, and half by those that live longer than 0.41 ps. These medians follow whichever modes still carry the heat, so more scattering can raise them.", "By frequency, in steps of 200 cm⁻¹ from zero, the shares of the heat are 37, 10, 26, 20, 1 and 5%. By branch, counted from the lowest at each wavevector, the first 6 carry 15, 3, 6, 1, 0 and 0%, and the other 132 together 74%.", "These are the 8 modes with the largest shares of the heat on this mesh of 105 wavevectors, each with its number of equivalent wavevectors, its frequency, speed and lifetime, and their joint share: branch 1 at q = (0, 1/5, 0), ×2, 18 cm⁻¹, 2.8 km/s, 2.1 ps, 9.5%; branch 3 at q = (0, 1/5, 0), ×2, 35 cm⁻¹, 4.4 km/s, 0.38 ps, 4.1%; branch 1 at q = (0, 1/5, 1/3), ×2, 28 cm⁻¹, 2.5 km/s, 0.27 ps, 1.3%; branch 1 at q = (1/7, 0, 0), ×2, 17 cm⁻¹, 2.1 km/s, 0.33 ps, 1.0%; branch 1 at q = (1/7, −1/5, 0), ×2, 28 cm⁻¹, 2.4 km/s, 0.34 ps, 1.0%; branch 53 at q = (3/7, 2/5, 0), ×2, 573 cm⁻¹, 2.0 km/s, 0.76 ps, 0.7%; branch 53 at q = (3/7, 1/5, 0), ×2, 573 cm⁻¹, 1.9 km/s, 0.81 ps, 0.7%; branch 52 at q = (3/7, 3/5, 0), ×2, 553 cm⁻¹, 1.8 km/s, 0.86 ps, 0.7%. The modes nearest Γ also stand for the longer waves that the mesh misses, so their shares, and those of the lowest frequencies, depend on the mesh. The four-phonon rates are sampled at random, so the lifetime and share of a mode that is scattered mostly that way can be far off.", "It would be 7% higher without four-phonon scattering, the same with one isotope of each element, and the same by relaxation times. Tunnelling between modes gives 99% of it, or 4.0 W/(m K), which is left out of the shares of the heat above. In grains of 100 nm, whose walls scatter every phonon, it is 4.01 W/(m K), or 100% as much. That includes 4.0 W/(m K) of tunnelling, which was calculated again with the walls' scattering added to the modes' widths. Of the heat in those grains, tunnelling aside, half is carried below 444 cm⁻¹ and nine tenths below 710, and the lowest three branches carry 23%. Tunnelling isn't calculated again for the mean values without four-phonon scattering and with one isotope of each element, but is held at 4.0 W/(m K).", "By the fitted force constants, the lowest optical mode at Γ is 42 cm⁻¹, with 36% of its kinetic energy on C (31% on C3), 19% on F, 16% on O and 16% on H; and the lowest mode of the waves that double the cell, at q = (0, 0, 1/2), is 22 cm⁻¹, moving the atoms mostly along a, with 34% of its kinetic energy on O, 16% on P, 15% on C and 14% on Al. Under 40 cm⁻¹ the fit can be off by tens of cm⁻¹, and can hide a weak instability. A mode can be low because its atoms are heavy, so these shares needn't show which atom is held most loosely.", "At 300 K its phonons are strongly damped. Heat then also shifts their frequencies, which is left out, and can change the value by a third or more. The widths and the four-phonon share may be too high, and the conductivity too low, since the crystal has stiff bonds, with phonons up to 3148 cm⁻¹, and where such bonds swing, as in a molecular ion, this method can overstate four-phonon scattering. Hydrogen's zero-point motion is large, and its effect on the force constants is left out. In our test, r²SCAN gave LiH 1.5 times its measured conductivity, and NaH 3 times a pressed pellet's.", "In its harmonic spectrum, by frozen waves, a mode at Γ or on the zone's boundary is too soft, beside the calculation's noise, to be sure of its frequency or that it's real.", "The remaining notes are on the crystal's structure and ground state.", "Its volume ends 5% smaller than in the measured structure from which it began. The calculation leaves out thermal and zero-point expansion."]}, "run_times": {"this_property": ["Drawing of randomly displaced supercells: 12 s on 4 vCPUs (AMD EPYC).", "r²SCAN+rVV10 single point, 146 runs: from 6 s (138 atoms, 2 k-points) to 43 s (230 atoms, 4 k-points) on 16 vCPUs, summing to 45 min.", "r²SCAN DFPT permittivity and Born charges with their ground state (46 atoms, 30 k-points, further k-points of its own for the field's response): 30 s on 16 vCPUs (Intel Xeon).", "phono3py and FourPhonon, phonon Boltzmann transport with three-phonon scattering and randomly sampled four-phonon processes, after a fit of force constants to given forces (46 atoms, 105 three-phonon q-points): 86 min on 16 vCPUs (AMD EPYC).", "Together these used 35 vCPU-hours."]}}